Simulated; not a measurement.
{"formula": "ZrSiO4", "space_group": "I4_1/amd", "property": "a dopant's or impurity's charge states, levels and formation energy", "of": {"defect": "Ta on Si's site"}, "series": ["Guests on Si's site in ZrSiO4 (I4_1/amd)", "Ta on Si's site in different crystals"], "results": {"r²SCAN": {"method": {"name": "r²SCAN supercell at one k-point, searched from several starting structures in PBEsol, corrected for its size, and set against HSE06's band edges, with the energies of the states that are stable or nearly so from a larger supercell of 252 atoms", "program": "VASP 6.6.1 for the supercells and the alignment of the band edges, and our DFT code for the host's permittivities, gap in HSE06 and competing phases, with our own scripts for the search, the relaxations and the size correction", "known_error": "As it's run here, against 33 measured levels of 4d and 5d metals on a site (21 in Si or Ge), this method was 0.18 eV off on average, or 14% of the gap (35% at worst), and mostly too high, where guessing mid-gap is 26% off. Any that it didn't find in the gap (5) count as at its edge. That passed our mark. As it's run here, 16 levels of single donors were 0.12 eV from measured ones on average, or 39% of their mean depth. It gave no value for 4 more, which may be the harder ones. The tests of the method as it's run here weren't blind: the calculation, and our rules for which values count, were refined after results on those cases had been seen, though nothing was fitted to them. With earlier builds and no larger supercell, a blind test missed our pass mark on 20 donors, whose depths were 0.15 eV from measured ones on average (75% of the mean depth). Formation energies were checked only for 8 interstitial 3d metals in Si, and were 0.43 eV (16%) from measured ones on average, and mostly too low.", "formation_energies": "They are VASP's, all lowered by 0.17 eV, which is our DFT code's difference from it on single points at a charge of +1, each with its own elements. That is because VASP's PAW files here are lighter."}, "values": {"host_band_gap_in_HSE06_eV": 6.45, "stable_charges": [1, 0, -2, -3], "further_charges_may_be_stable": true, "transition_levels": [{"charges": "+1/0", "above_valence_band_eV": 5.17, "below_conduction_band_eV": 1.28}, {"charges": "0/-2", "above_valence_band_eV": 5.86, "below_conduction_band_eV": 0.59}, {"charges": "-2/-3", "above_valence_band_eV": 6.15, "below_conduction_band_eV": 0.3}], "formation_energy_with_fermi_level_at_valence_band_top_eV": {"+1": -2.22, "0": 2.94, "-1": 8.9, "-2": 14.66, "-3": 20.81, "-4": 27.3, "-5": 34.05}, "formation_energy_with_fermi_level_in_mid_gap_eV": 1.0, "growth_for_these_energies": {"favours_the_defect": "most", "chemical_potentials_from_elements_at_0_K_eV": {"Ta": -0.46, "Si": -1.02}, "in_equilibrium_with": ["solid Ta₅Si₃ from the Materials Project", "solid Ta₂O₅ (structure by analogy)", "solid ZrO₂ from the Materials Project"]}, "unpaired_electrons": {"+1": 0, "0": 1, "-2": 1, "-3": 0}, "capture_of_a_carrier": {"charge_before": 0, "captures": "hole", "zero_phonon_line_eV": 5.16, "relaxation_energy_eV": 1.22, "mean_phonon_energy_meV": 72, "huang_rhys_factor": 16.8, "classical_barrier_to_nonradiative_capture_eV": 3.21, "emission_peak_if_radiative_eV": 3.95, "emission_width_at_300_K_eV": 0.74}}, "bader_charges": {"method": "Bader's partition of r²SCAN's density in our DFT code, on VASP's structures and spins, in units of e. They are usually much smaller than formal charges.", "by_the_cell's_charge": {"+1": {"guest": 2.85, "atom_that_it_replaces": 3.32, "nearest_neighbours": [{"element": "O", "count": 4, "mean_charge": -1.22, "in_the_perfect_crystal": -1.52}]}, "0": {"guest": 2.45, "atom_that_it_replaces": 3.32, "nearest_neighbours": [{"element": "O", "count": 4, "mean_charge": -1.26, "in_the_perfect_crystal": -1.52}]}, "−2": {"guest": 1.99, "atom_that_it_replaces": 3.32, "nearest_neighbours": [{"element": "O", "count": 4, "mean_charge": -1.28, "in_the_perfect_crystal": -1.52}]}, "−3": {"guest": 1.78, "atom_that_it_replaces": 3.32, "nearest_neighbours": [{"element": "O", "count": 4, "mean_charge": -1.33, "in_the_perfect_crystal": -1.52}]}}}, "second_code": {"method": "Our DFT code repeated the stable states in r²SCAN as single points on VASP's structures and spins, with its own PAW files and its own energies of the elements. It then searched each for a lower electronic state, with the spin free and the atoms held. The structures, the band edges, any change in a larger supercell and any hydrogen-like estimate are taken from the first calculation, so those aren't checked.", "levels_above_valence_band": {"(+1/0)": {"VASP_eV": 5.17, "dft_eV": 5.21, "difference_as_percent_of_the_gap": 0.7}, "(0/−2)": {"VASP_eV": 5.86, "dft_eV": 5.88, "difference_as_percent_of_the_gap": 0.3}, "(−2/−3)": {"VASP_eV": 6.15, "dft_eV": 6.15, "difference_as_percent_of_the_gap": 0.1}}, "formation_energy_from_the_elements_in_mid_gap": {"dft_eV": 1.56, "difference_as_percent": -9.9}, "search_by_charge": {"+1": "It found no state more than 0.05 eV lower.", "0": "It found no state more than 0.05 eV lower.", "−2": "It found no state more than 0.05 eV lower.", "−3": "It found no state more than 0.05 eV lower."}}, "g0w0": {"method": "Our DFT code ran G₀W₀ from r²SCAN, without spin–orbit coupling, on the host's own cell, with a k-mesh of 3×3×3, and on the defect's closed shells, with the supercell's 96 sites and one k-point. A closed shell's quasiparticle gives the level with the atoms held, and our own code corrects that for the cell's size, taking its charge as a point. VASP's energy of the relaxation that follows is added where an electron leaves, and subtracted where one arrives. A level that takes several electrons at once is the mean of its steps. These levels weren't converged in the cell's size or checked against measurements, and a d or f level can depend strongly on the functional from which G₀W₀ starts.", "host's_gap_eV": 7.19, "levels": {"(+1/0)": {"r²SCAN's_level_as_percent_of_HSE06's_gap": 80, "G₀W₀'s_level_above_its_valence_band_eV": 5.72, "as_percent_of_its_gap": 80, "steps": [{"from_charge": 1, "to_charge": 0, "G₀W₀'s_level_with_the_atoms_held_eV": 6.48, "r²SCAN's_relaxation_energy_eV": 0.78, "change_in_a_larger_supercell_eV": 0.03}]}, "(0/−2)": {"r²SCAN's_level_as_percent_of_HSE06's_gap": 91, "G₀W₀'s_level_above_its_valence_band_eV": 6.38, "as_percent_of_its_gap": 89, "steps": [{"from_charge": -1, "to_charge": 0, "G₀W₀'s_level_with_the_atoms_held_eV": 5.07, "r²SCAN's_relaxation_energy_eV": 1.28, "change_in_a_larger_supercell_eV": 0.03}, {"from_charge": -1, "to_charge": -2, "G₀W₀'s_level_with_the_atoms_held_eV": 7.22, "r²SCAN's_relaxation_energy_eV": 0.9, "change_in_a_larger_supercell_eV": 0.06}]}, "(−2/−3)": {"r²SCAN's_level_as_percent_of_HSE06's_gap": 95, "G₀W₀'s_level_above_its_valence_band_eV": 6.52, "as_percent_of_its_gap": 91, "steps": [{"from_charge": -3, "to_charge": -2, "G₀W₀'s_level_with_the_atoms_held_eV": 5.43, "r²SCAN's_relaxation_energy_eV": 1.07, "change_in_a_larger_supercell_eV": 0.01}]}}}}, "HSE06": {"method": {"name": "HSE06 supercell at one k-point, with the atoms relaxed from where r²SCAN left them after a search in PBEsol, and corrected for its size, with r²SCAN's changes of energy in a larger supercell of 252 atoms", "program": "Our DFT code, after the semilocal runs in VASP 6.6.1, with our own scripts for the search, the relaxations and the size correction", "known_error": "As it's run here, against 33 measured levels of 4d and 5d metals on a site (21 in Si or Ge), this method was 0.12 eV off on average, or 10% of the gap (32% at worst), and mostly too high, where guessing mid-gap is 26% off. Any that it didn't find in the gap (6) count as at its edge. That passed our mark. As it's run here, 19 levels of single donors were 0.10 eV from measured ones on average, or 32% of their mean depth. It gave no value for 1 more, which may be the harder ones. The tests of the method as it's run here weren't blind: the calculation, and our rules for which values count, were refined after results on those cases had been seen, though nothing was fitted to them. With an earlier build of VASP, no larger supercell and the atoms held, a blind test missed our pass mark on 20 donors, whose depths were 0.13 eV from measured ones on average (59% of the mean depth)."}, "values": {"host_band_gap_eV": 6.46, "stable_charges": [1, 0, -2, -3], "further_charges_may_be_stable": true, "transition_levels": [{"charges": "+1/0", "above_valence_band_eV": 5.21, "below_conduction_band_eV": 1.24}, {"charges": "0/-2", "above_valence_band_eV": 5.97, "below_conduction_band_eV": 0.49}, {"charges": "-2/-3", "above_valence_band_eV": 6.07, "below_conduction_band_eV": 0.39}], "capture_of_a_carrier": {"charge_before": 0, "captures": "hole", "zero_phonon_line_eV": 5.21, "relaxation_energy_eV": 1.21, "mean_phonon_energy_meV": 70, "huang_rhys_factor": 17.2, "classical_barrier_to_nonradiative_capture_eV": 3.3, "emission_peak_if_radiative_eV": 4.0, "emission_width_at_300_K_eV": 0.74}}}, "DD-RSH-CAM": {"method": {"name": "DD-RSH-CAM supercell at one k-point, with the atoms relaxed from where r²SCAN left them after a search in PBEsol, and corrected for its size, with r²SCAN's changes of energy in a larger supercell of 252 atoms", "program": "Our DFT code, after the semilocal runs in VASP 6.6.1, with our own scripts for the search, the relaxations and the size correction", "known_error": "As it's run here, against 31 measured levels of 4d and 5d metals on a site (21 in Si or Ge), this method was 0.17 eV off on average, or 13% of the gap (32% at worst), and mostly too high, where guessing mid-gap is 25% off. Any that it didn't find in the gap (6) count as at its edge. That passed our mark. It gave no value for 2 more. As it's run here, 20 levels of single donors were 0.15 eV from measured ones on average, or 50% of their mean depth, and mostly too deep. The tests of the method as it's run here weren't blind: the calculation, and our rules for which values count, were refined after results on those cases had been seen, though nothing was fitted to them. With an earlier build of VASP, no larger supercell and the atoms held, a blind test missed our pass mark on 17 donors, whose depths were 0.19 eV from measured ones on average (79% of the mean depth)."}, "values": {"host_band_gap_eV": 8.0, "stable_charges": [1, 0, -3, -4, -5], "further_charges_may_be_stable": true, "transition_levels": [{"charges": "+1/0", "above_valence_band_eV": 6.13, "below_conduction_band_eV": 1.86}, {"charges": "0/-3", "above_valence_band_eV": 7.11, "below_conduction_band_eV": 0.89}, {"charges": "-3/-4", "above_valence_band_eV": 7.58, "below_conduction_band_eV": 0.42}, {"charges": "-4/-5", "above_valence_band_eV": 7.8, "below_conduction_band_eV": 0.19}], "capture_of_a_carrier": {"charge_before": 0, "captures": "hole", "zero_phonon_line_eV": 6.13, "relaxation_energy_eV": 1.37, "mean_phonon_energy_meV": 77, "huang_rhys_factor": 17.8, "classical_barrier_to_nonradiative_capture_eV": 4.15, "emission_peak_if_radiative_eV": 4.77, "emission_width_at_300_K_eV": 0.8}}}}, "formation_energy_from_the_elements_in_mid_gap": {"about": "The guest comes from its element at 0 K, and any atom that it replaces returns to its own, so no compound limits their chemical potentials. The Fermi level is in the middle of HSE06's gap, and each method has its own lowest charge there. The elements have r²SCAN's structures and magnetic orders in each method, but for weak moments and moves worth under 0.05 eV, and any change that r²SCAN found in a larger supercell is added in each. Unless it's noted otherwise, the r²SCAN and rev-vdW-DF2 values are VASP's, shifted by our DFT code's difference from it on single points in r²SCAN. The HSE06 value comes from the same code and supercells as its levels, with no dispersion forces. The rev-vdW-DF2 value comes from single points in VASP on r²SCAN's structures and spins, at each charge within 0.5 eV of the lowest in r²SCAN. HSE06's and rev-vdW-DF2's formation energies haven't been checked against measurements. HSE06's value rests on elemental Ta, and a hybrid is poorly suited to a metal with partly filled d bands.", "r²SCAN": {"program": "VASP, shifted towards our DFT code", "charge": 1, "energy_eV": 1.56}, "HSE06": {"program": "our DFT code", "charge": 1, "energy_eV": 1.54, "by_charge_with_fermi_level_at_valence_band_top_eV": {"+1": -1.69, "0": 3.52, "−2": 15.46, "−3": 21.54}}, "rev-vdW-DF2": {"program": "VASP, shifted towards our DFT code", "charge": 1, "energy_eV": 1.73}, "agreement": {"on_the_sign": "they agree", "spread_eV": 0.19, "spread_as_percent_of_the_mean_size": 12}}, "explaining_quantities": {"about": "These are for the first supercell, and the charges that came out stable, except those whose energy is only an estimate. Each functional relaxes from the last one's structure, and stops once it's predicted to gain under 8 meV more (16 in r²SCAN, after its first step), so distances may be a few hundredths of an Å off its own minimum, or still the last one's. One k-point can split bonds that should be equal, by as much as 6% for a soft centre in a narrow gap, and so a splitting of that size doesn't show a real distortion. A guest's move off its site may be false too. Orbitals are Kohn–Sham ones at the supercell's one k-point, which misses the band edges, and count from that functional's own valence-band top with no correction for the cell's charge, so they aren't transition levels. The nearest atoms needn't all be bonded.", "host_band_edges_on_r²SCAN's_structure_with_the_mean_potentials_aligned": {"r²SCAN": {"valence_band_top_eV": 0.0, "conduction_band_bottom_eV": 5.23}, "HSE06": {"valence_band_top_eV": -0.82, "conduction_band_bottom_eV": 5.63}}, "host_static_permittivity_in_r²SCAN_principal_values": [11.9, 12.6, 12.6], "r²SCAN": {"moments_and_shares": "within VASP's atomic spheres", "nearest_atoms_of_the_replaced_atom_Å": {"O": [1.62, 1.62, 1.62, 1.62]}, "by_charge": {"+1": {"nearest_atoms_Å": {"O": [1.82, 1.82, 1.82, 1.82]}, "guest_off_its_site_Å": 0.0, "largest_move_of_a_host_atom_Å": 0.2, "the_cell's_moment_μB": 0, "highest_filled_orbital": {"eV": -0.05, "percent_on_the_guest": 0}, "lowest_empty_orbital": {"eV": 4.76, "percent_on_the_guest": 49}}, "0": {"nearest_atoms_Å": {"O": [1.87, 1.87, 1.87, 1.87]}, "guest_off_its_site_Å": 0.0, "largest_move_of_a_host_atom_Å": 0.33, "the_cell's_moment_μB": 1, "moment_on_the_guest_μB": 0.58, "highest_filled_orbital": {"eV": 3.96, "percent_on_the_guest": 69}, "lowest_empty_orbital": {"eV": 5.2, "percent_on_the_guest": 10}}, "-2": {"nearest_atoms_Å": {"O": [1.9, 1.91, 1.91, 1.99]}, "guest_off_its_site_Å": 0.43, "largest_move_of_a_host_atom_Å": 1.53, "the_cell's_moment_μB": 1, "moment_on_the_guest_μB": 0.45, "highest_filled_orbital": {"eV": 3.99, "percent_on_the_guest": 55}, "lowest_empty_orbital": {"eV": 5.08, "percent_on_the_guest": 30}}, "-3": {"nearest_atoms_Å": {"O": [1.89, 1.91, 1.92, 2.08]}, "guest_off_its_site_Å": 0.26, "largest_move_of_a_host_atom_Å": 1.5, "the_cell's_moment_μB": 0, "highest_filled_orbital": {"eV": 4.09, "percent_on_the_guest": 28}, "lowest_empty_orbital": {"eV": 5.14, "percent_on_the_guest": 25}}}}, "HSE06": {"moments_and_shares": "Hirshfeld's and Voronoi's, in our DFT code", "nearest_atoms_of_the_replaced_atom_Å": {"O": [1.62, 1.62, 1.62, 1.62]}, "by_charge": {"+1": {"nearest_atoms_Å": {"O": [1.81, 1.81, 1.81, 1.81]}, "guest_off_its_site_Å": 0.0, "largest_move_of_a_host_atom_Å": 0.19, "the_cell's_moment_μB": 0, "highest_filled_orbital": {"eV": -0.04, "percent_on_the_guest": 0}, "lowest_empty_orbital": {"eV": 6.04, "percent_on_the_guest": 33}}, "0": {"nearest_atoms_Å": {"O": [1.86, 1.86, 1.86, 1.86]}, "guest_off_its_site_Å": 0.0, "largest_move_of_a_host_atom_Å": 0.32, "the_cell's_moment_μB": 1, "moment_on_the_guest_μB": 0.67, "highest_filled_orbital": {"eV": 4.48, "percent_on_the_guest": 56}, "lowest_empty_orbital": {"eV": 6.42, "percent_on_the_guest": 5}}, "-2": {"nearest_atoms_Å": {"O": [1.89, 1.92, 1.92, 1.99]}, "guest_off_its_site_Å": 0.43, "largest_move_of_a_host_atom_Å": 1.51, "the_cell's_moment_μB": 1, "moment_on_the_guest_μB": 0.57, "highest_filled_orbital": {"eV": 4.4, "percent_on_the_guest": 48}, "lowest_empty_orbital": {"eV": 6.22, "percent_on_the_guest": 25}}, "-3": {"nearest_atoms_Å": {"O": [1.88, 1.9, 1.91, 2.07]}, "guest_off_its_site_Å": 0.24, "largest_move_of_a_host_atom_Å": 1.5, "the_cell's_moment_μB": 0, "highest_filled_orbital": {"eV": 4.52, "percent_on_the_guest": 24}, "lowest_empty_orbital": {"eV": 6.35, "percent_on_the_guest": 19}}}}, "DD-RSH-CAM": {"moments_and_shares": "Hirshfeld's and Voronoi's, in our DFT code", "nearest_atoms_of_the_replaced_atom_Å": {"O": [1.62, 1.62, 1.62, 1.62]}, "by_charge": {"+1": {"nearest_atoms_Å": {"O": [1.8, 1.8, 1.8, 1.8]}, "guest_off_its_site_Å": 0.0, "largest_move_of_a_host_atom_Å": 0.19, "the_cell's_moment_μB": 0, "highest_filled_orbital": {"eV": -0.04, "percent_on_the_guest": 0}, "lowest_empty_orbital": {"eV": 7.54, "percent_on_the_guest": 34}}, "0": {"nearest_atoms_Å": {"O": [1.86, 1.86, 1.86, 1.87]}, "guest_off_its_site_Å": 0.0, "largest_move_of_a_host_atom_Å": 0.32, "the_cell's_moment_μB": 1, "moment_on_the_guest_μB": 0.7, "highest_filled_orbital": {"eV": 4.7, "percent_on_the_guest": 58}, "lowest_empty_orbital": {"eV": 7.94, "percent_on_the_guest": 6}}, "-3": {"nearest_atoms_Å": {"O": [1.88, 1.9, 1.91, 2.06]}, "guest_off_its_site_Å": 0.21, "largest_move_of_a_host_atom_Å": 1.49, "the_cell's_moment_μB": 0, "highest_filled_orbital": {"eV": 5.0, "percent_on_the_guest": 24}, "lowest_empty_orbital": {"eV": 7.86, "percent_on_the_guest": 20}}, "-4": {"nearest_atoms_Å": {"O": [1.9, 1.95, 2.0, 2.08]}, "guest_off_its_site_Å": 0.41, "largest_move_of_a_host_atom_Å": 1.46, "the_cell's_moment_μB": 1, "moment_on_the_guest_μB": 0.47, "highest_filled_orbital": {"eV": 5.03, "percent_on_the_guest": 40}, "lowest_empty_orbital": {"eV": 7.6, "percent_on_the_guest": 23}}, "-5": {"nearest_atoms_Å": {"O": [1.93, 2.0, 2.02, 2.12]}, "guest_off_its_site_Å": 0.47, "largest_move_of_a_host_atom_Å": 1.57, "the_cell's_moment_μB": 0, "highest_filled_orbital": {"eV": 5.54, "percent_on_the_guest": 36}, "lowest_empty_orbital": {"eV": 7.9, "percent_on_the_guest": 1}}}}}, "structure": {"host": {"relaxed_in": "r²SCAN", "relaxed_by": "our DFT code", "origin_choice": 2, "cell": {"a": 6.623, "c": 5.988}, "sites": [["Zr", "4a", 0, 0.75, 0.125], ["Si", "4b", 0, 0.25, 0.375], ["O", "16h", 0, 0.066, 0.1958]], "starting_structure": "a measured one from the Crystallography Open Database"}, "defect_in_r²SCAN": {"supercell_vectors_Å": [[6.623, -6.623, 5.988], [6.623, 6.623, 5.988], [-6.623, -6.623, 5.988]], "the_16_nearest_atoms_from_the_guest_by_charge_Å": {"+1": [["O", 0.0, 1.34, -1.23], ["O", 1.34, -0.01, 1.23], ["O", 0.0, -1.34, -1.23], ["O", -1.34, 0.0, 1.23], ["Zr", 0.0, 0.0, 3.11], ["Zr", 0.0, 0.0, -3.11], ["O", 0.0, 2.06, 2.55], ["O", -2.06, 0.0, -2.55], ["O", 2.07, 0.0, -2.55], ["O", 0.0, -2.07, 2.55], ["O", 1.22, -3.29, 0.42], ["O", 3.29, 1.22, -0.42], ["O", -3.29, -1.22, -0.42], ["O", -1.22, -3.29, 0.42], ["O", -3.29, 1.22, -0.42], ["O", -1.22, 3.29, 0.42]], "0": [["O", 1.31, -0.2, 1.32], ["O", -1.31, 0.21, 1.32], ["O", 0.2, -1.31, -1.32], ["O", -0.2, 1.31, -1.32], ["Zr", 0.0, 0.0, 3.09], ["Zr", 0.0, 0.0, -3.1], ["O", -0.06, -2.1, 2.59], ["O", -2.1, -0.06, -2.59], ["O", 0.07, 2.1, 2.59], ["O", 2.1, 0.06, -2.59], ["O", -3.27, -1.2, -0.4], ["O", 3.27, 1.2, -0.4], ["O", 1.2, 3.27, 0.4], ["O", -1.2, -3.27, 0.4], ["O", -1.23, 3.29, 0.44], ["O", -3.29, 1.23, -0.44]], "-2": [["O", 1.11, -1.53, -0.11], ["O", -1.31, 0.24, 1.37], ["O", -0.04, 1.64, -0.99], ["O", 1.29, 0.5, 1.43], ["Zr", -0.06, 0.44, -2.84], ["Zr", -0.02, -2.79, -1.29], ["O", 2.06, 0.33, -2.29], ["O", -2.14, 0.34, -2.35], ["Zr", 0.0, 0.36, 3.19], ["O", -1.23, -2.94, 0.67], ["O", 0.08, -1.78, 2.75], ["O", -3.38, -0.85, -0.21], ["Si", 0.0, -3.07, 1.74], ["Si", 3.32, 0.39, -1.25], ["O", 3.5, -0.8, -0.17], ["Si", -3.35, 0.37, -1.28]], "-3": [["O", -0.16, -1.31, -1.34], ["O", 0.01, 1.34, -1.36], ["O", -1.52, -0.11, 1.17], ["O", 0.67, 1.44, 1.34], ["Zr", 2.51, 0.09, 1.25], ["Zr", -0.28, 0.11, 2.88], ["Zr", -0.21, 0.03, -3.15], ["O", -0.27, -2.16, 2.52], ["O", 1.9, -0.03, -2.74], ["O", 3.06, -1.18, -0.56], ["Si", -0.13, 3.04, 1.42], ["O", 3.06, 1.32, -0.65], ["O", 0.95, -3.29, 0.32], ["O", -1.38, 3.16, 0.3], ["Si", 3.08, 0.03, -1.62], ["O", -2.29, 0.06, -2.65]]}}}, "notes": {"on all the methods": ["Charges from +1 to −5 were calculated, in a supercell of 96 atoms whose images lie 11.1 Å apart. There, at one mean-value k-point, away from Γ, VASP relaxed 111 defect structures with PBEsol, and then, with r²SCAN, the best at each charge that the defect held. A relaxation stops, often at its first step in the second functional, once it is predicted to gain under 4 meV more in the first or 8 meV in the second (16 after its first step), and that gain is counted. One that runs out of steps may have up to 50 meV left. The size correction (after Kumagai and Oba) uses a static permittivity of 11.9 to 12.6 by axis. Of the structures in PBEsol, 60 began from random distortions, at charges of +1, 0, −1, −2, −3, −4 and −5. Where PBEsol left other forms near the best there, the lowest few were relaxed in r²SCAN too. Last, four in PBEsol began from the best structure of a nearby charge. That stage, with its finds carried to nearby charges, lowered the first supercell's own state by 0.37 eV at −2, 0.87 eV at −3, 0.97 eV at −4 and 0.79 eV at −5.", "Only the nearest neighbours are listed, so longer bonds may be left out.", "Every value leaves out spin–orbit coupling, which in r²SCAN hardly changes the host's gap. It is strong in the 5d shell of Ta, so any level or spin that involves that shell is less sure.", "The host was relaxed with its symmetry kept. On a coarser k-mesh that both codes took, VASP's gap with the supercell's PAW files differs from our DFT code's in HSE06 by +0.007 eV (+0.1%), and in DD-RSH-CAM by +0.024 eV (+0.3%).", "DD-RSH-CAM's share of exact exchange comes from the electronic permittivity in r²SCAN, and wasn't made self-consistent. Fitted to the screening in the random-phase approximation on r²SCAN's bands, its inverse range is 1.47 Å⁻¹.", "The search can still miss a lower structure. In 91 settled defects of a random sample, twelve further random starting structures at each charge that they held lowered the least energy at some Fermi level by over 0.1 eV in 11, in r²SCAN's first supercell. The median of those falls was 0.4 eV (17% of the gap), and the largest 1.9 eV. Counting unstable charges too, 27 of 424 states fell by over 0.1 eV. This record's values include no such further random structures.", "At a charge of −2, the stage with random starts replaced the search's earlier state, for a gain of under 0.5 eV. That earlier state didn't go on to any larger supercell or hybrid, where it could be the lower. ", "To scale any error here, 0.1 eV is 1.6% of this crystal's gap in HSE06. The tests and other runs of ours that the methods' notes cite mostly used earlier builds of the programs."], "on r²SCAN": ["Aligned by the mean electrostatic potential, HSE06's valence-band top lies 0.82 eV below r²SCAN's, and its conduction-band bottom 0.40 eV above r²SCAN's, whose gap is 5.23 eV with the supercell's settings. Unless it is said below, a deep level stays put while those edges move, so its depth changes by that edge's shift.", "With r²SCAN, VASP also relaxed the states that are stable or nearly so in a larger supercell, of 252 atoms whose images lie 14.5 Å apart, and corrected them likewise. That changed their energies by −0.07 eV at +1, −0.04 eV at 0, −0.01 eV at −1, +0.05 eV at −2, +0.06 eV at −3, +0.33 eV at −4 and +0.49 eV at −5. The results include those changes, while the structures and the relaxation that follows a capture are the first cell's. Any other charge takes the change of the nearest one that was repeated. Counting from the valence-band top, the first cell alone gave (+1/0) at 5.13 eV; (0/−2) at 5.81 eV; (−2/−3) at 6.13 eV; (−3/−4) at 6.22 eV.", "The level (0/−2) takes more than one electron at once, but there the charge −1 lies 0.10 eV higher, so near that a negative U isn't shown.", "At a charge of +1, it has 4 O at 1.82 Å, where Si had 4 O at 1.62 Å. At a charge of 0, with one unpaired electron and 80% of the atoms' spin on one Ta, it has 4 O at 1.87 Å, where Si had 4 O at 1.62 Å. At a charge of −2, with one unpaired electron and 62% of the atoms' spin on one Ta, it has 4 O at 1.90 to 1.99 Å, where Si had 4 O at 1.62 Å, and lies 0.4 Å off the site, and one O atom has moved 1.5 Å off its site. At a charge of −3, it has 4 O at 1.89 to 2.08 Å, where Si had 4 O at 1.62 Å, and lies 0.3 Å off the site, and one O atom has moved 1.5 Å off its site.", "At a charge of −1 it or the atoms near it can rearrange, but the best such structure that was found misses being stable by 0.10 eV where it comes nearest: it has 4 O at 1.87 to 1.91 Å, where Si had 4 O at 1.62 Å, and one O atom has moved 0.8 Å off its site.", "At a charge of 0 the defect can capture a hole from the valence-band top, which frees 5.16 eV. The atoms then move, by 2.3 amu^½ Å in mass-weighted distance, and give 1.22 eV to phonons, so the emission peaks at 3.95 eV. Of that relaxation, 0.35 eV is the correction for the cell's size, mostly for the ions' polarisation beyond it. The motion and its forces are only those within the cell. By the forces that set off that motion, the phonons' mean energy is 72 meV, and so the Huang–Rhys factor is 17. That makes the band 0.70 eV wide at half its height in the cold, and 0.74 eV at 300 K. The two states' parabolas cross 3.2 eV up, which is the classical barrier to capture without light. Any error in HSE06's gap passes into these energies. Stiff modes rule the phonons' mean energy, so the Huang–Rhys factor is a lower bound. This isn't the light of a transition within Ta's own d or f shells, which wasn't calculated. The hole is taken from its band's edge, though by this method it first traps itself in this crystal, by 0.32 eV, which would lower the zero-phonon line by as much. In our tests of an earlier version of this method in GaN, emission peaks were 0.15 to 0.9 eV too low, or 4 to 26% of its gap.", "Where Ta has a partly filled d or f shell, its levels are less sure, since r²SCAN misplaces such a shell.", "O₂ is taken as no richer than at 1000 K and 1 bar, and all else is at 0 K. With the Fermi level less than 2.22 eV above the valence-band top its energy is below zero, so it would form until it had pushed the Fermi level back.", "The supercell's shape and volume were held, and the strain around this Ta reaches its images, so the formation energies may be too high or too low.", "At a charge of −4 and −5, where it isn't stable, the last carriers may be the band's own, which only so small a cell holds near the defect. The size correction reaches 2.9 eV in the first supercell, so the energy at a charge of −4 and −5 is less sure. The level (−2/−3) lies inside r²SCAN's own conduction band, and would leave the gap if it moved with that edge to HSE06's. By this method, the last electron at a charge of −2 and −3 is bound hardly more deeply, if at all, than one that traps itself in the perfect crystal, which gains 0.57 eV with its self-interaction avoided. So it may belong or pass to the host, and those charges may not be stable. HSE06 often makes so wide a gap too narrow, by a few tenths of an eV or, in the widest, by over 2 eV, so levels may lie further from one edge or both than is given, and one just inside the true gap may be missed. The edges' error also passes into the formation energies of charged states, and of those with a shallow or localised carrier.", "The chemical potentials rest on energies at 0 K in r²SCAN, by our DFT code, of the elements, the host and any competing phases, each relaxed within its symmetry and searched for lower magnetic states in small cells. Those phases were picked from lists of known and predicted crystals by earlier calculations and learned potentials' estimates, so one may have been missed. Unmeasured cells that seem to be only the host with a little of the guest weren't counted."], "on HSE06": ["Our DFT code then relaxed the perfect cell and eight of the defect's structures in HSE06, on the same lattice. The perfect cell's atoms moved by up to 0.01 Å, which gained 0.01 eV, and the defect's structures were given the same moves beforehand. The valence-band top and the gap of 6.46 eV are HSE06's by our DFT code for the crystal's own cell, whose atoms were relaxed likewise, but on a k-mesh and with its symmetry kept. That widened the gap by 0.01 eV.", "At each structure's end our DFT code searched for a lower electronic state, with the net spin free. The atoms were held in that search, so it can miss a state that is lower only once they have moved. For the states that count it found none more than 0.03 eV lower.", "With r²SCAN, VASP also relaxed the states that are stable or nearly so in a larger supercell, of 252 atoms whose images lie 14.5 Å apart, and corrected them likewise. That changed their energies by −0.07 eV at +1, −0.04 eV at 0, −0.01 eV at −1, +0.05 eV at −2, +0.06 eV at −3, +0.33 eV at −4 and +0.49 eV at −5. HSE06 wasn't run in that cell, and its energies at those charges are given the same changes. Any other charge takes the change of the nearest one that was repeated.", "As the Fermi level rises through the gap, the defect's charge goes from +1 to 0, then −2, then −3. (+1/0) lies 5.21 eV above the valence-band top and 1.24 eV below the conduction-band bottom. (0/−2) lies 5.97 eV above the valence-band top and 0.49 eV below the conduction-band bottom. It takes more than one electron at once, but there the charge −1 lies 0.10 eV higher, so near that a negative U isn't shown. (−2/−3) lies 6.07 eV above the valence-band top and 0.39 eV below the conduction-band bottom.", "Counting from the valence-band top, the study from r²SCAN's energies, in HSE06's gap of 6.45 eV on r²SCAN's structure, has (+1/0) at 5.16 eV; (0/−2) at 5.86 eV; (−2/−3) at 6.15 eV.", "At a charge of +1, it has 4 O at 1.81 Å, where Si had 4 O at 1.62 Å. At a charge of 0, with one unpaired electron and 68% of the atoms' spin on one Ta, it has 4 O at 1.86 Å, where Si had 4 O at 1.62 Å. At a charge of −2, with one unpaired electron and 57% of the atoms' spin on one Ta, it has 4 O at 1.89 to 1.99 Å, where Si had 4 O at 1.62 Å, and lies 0.4 Å off the site, and one O atom has moved 1.5 Å off its site. At a charge of −3, it has 4 O at 1.88 to 2.07 Å, where Si had 4 O at 1.62 Å, and one O atom has moved 1.5 Å off its site.", "At a charge of −1 it can rearrange, but the best such structure that was found misses being stable by 0.10 eV where it comes nearest: it has 4 O at 1.86 to 1.91 Å, where Si had 4 O at 1.62 Å, and one O atom has moved 0.8 Å off its site.", "The defect's own relaxation in HSE06 gained 0.01 eV at +1, 0.00 eV at 0, 0.01 eV at −1, 0.03 eV at −2, 0.02 eV at −3, 0.03 eV at −4 and 0.04 eV at −5.", "At a charge of 0 the defect can capture a hole from the valence-band top, which frees 5.21 eV. The atoms then move, by 2.3 amu^½ Å in mass-weighted distance, and give 1.21 eV to phonons, so the emission peaks at 4.00 eV. Of that relaxation, 0.36 eV is the correction for the cell's size, mostly for the ions' polarisation beyond it. The motion and its forces are only those within the cell. By the forces that set off that motion, the phonons' mean energy is 70 meV, and so the Huang–Rhys factor is 17. That makes the band 0.69 eV wide at half its height in the cold, and 0.74 eV at 300 K. The two states' parabolas cross 3.3 eV up, which is the classical barrier to capture without light. Any error in HSE06's gap passes into these energies. Stiff modes rule the phonons' mean energy, so the Huang–Rhys factor is a lower bound. This isn't the light of a transition within Ta's own d or f shells, which wasn't calculated. This hybrid's light, as it's calculated here, wasn't checked against measurement.", "Where Ta has a partly filled d or f shell, its levels are less sure, since its starting structures and spins come from semilocal functionals, and a hybrid too can misplace such a shell.", "In the study in r²SCAN, the last electron at a charge of −2 and −3 is bound hardly more deeply, if at all, than one that traps itself in the perfect crystal, which gains 0.57 eV with its self-interaction avoided. So it may belong or pass to the host, and those charges may not be stable. HSE06 often makes so wide a gap too narrow, by a few tenths of an eV or, in the widest, by over 2 eV, so levels may lie further from one edge or both than is given, and one just inside the true gap may be missed."], "on DD-RSH-CAM": ["Our DFT code then relaxed the perfect cell and eight of the defect's structures in DD-RSH-CAM, on the same lattice. The perfect cell's atoms moved by up to 0.01 Å, which gained 0.12 eV, and the defect's structures were given the same moves beforehand. The valence-band top and the gap of 8.00 eV are DD-RSH-CAM's by our DFT code for the crystal's own cell, whose atoms were relaxed likewise, but on a k-mesh and with its symmetry kept. That narrowed the gap by 0.01 eV. DD-RSH-CAM's share of exact exchange falls from 100% at short range to 26% at long range, which is the inverse of the crystal's electronic permittivity, and is half way between at 0.3 Å. Where a band edge is made of d levels whose shell isn't full, DD-RSH-CAM's gap can be far too wide: by 1 to 3 eV in the monoxides from MnO to NiO (Liu et al., 2020, J. Phys.: Condens. Matter 32, 015502). In our tests it is 0.7 eV too wide in TiO₂, whose shell is empty, and in LiCoO₂, whose cobalt has no moment, it is 6.5 eV where HSE06 gives 4.2.", "At each structure's end our DFT code searched for a lower electronic state, with the net spin free. The atoms were held in that search, so it can miss a state that is lower only once they have moved. For the states that count it found none more than 0.03 eV lower.", "With r²SCAN, VASP also relaxed the states that are stable or nearly so in a larger supercell, of 252 atoms whose images lie 14.5 Å apart, and corrected them likewise. That changed their energies by −0.07 eV at +1, −0.04 eV at 0, −0.01 eV at −1, +0.05 eV at −2, +0.06 eV at −3, +0.33 eV at −4 and +0.49 eV at −5. DD-RSH-CAM wasn't run in that cell, and its energies at those charges are given the same changes. Any other charge takes the change of the nearest one that was repeated.", "As the Fermi level rises through the gap, the defect's charge goes from +1 to 0, then −3, then −4, then −5. (+1/0) lies 6.13 eV above the valence-band top and 1.86 eV below the conduction-band bottom. (0/−3) lies 7.11 eV above the valence-band top and 0.89 eV below the conduction-band bottom. It takes more than one electron at once (negative U), and there the charge −1 lies 0.14 eV higher and −2 lies 0.01 eV higher. (−3/−4) lies 7.58 eV above the valence-band top and 0.42 eV below the conduction-band bottom. (−4/−5) lies 7.80 eV above the valence-band top and 0.19 eV below the conduction-band bottom.", "Counting from the valence-band top, the study from r²SCAN's energies, in HSE06's gap of 6.4 eV, has (+1/0) at 5.16 eV; (0/−2) at 5.86 eV; (−2/−3) at 6.15 eV. That puts (+1/0) 1.28 eV, (0/−2) 0.59 eV and (−2/−3) 0.30 eV below HSE06's conduction-band bottom.", "At a charge of +1, it has 4 O at 1.80 Å, where Si had 4 O at 1.62 Å. At a charge of 0, with one unpaired electron and 70% of the atoms' spin on one Ta, it has 4 O at 1.86 Å, where Si had 4 O at 1.62 Å. At a charge of −3, it has 4 O at 1.88 to 2.06 Å, where Si had 4 O at 1.62 Å, and one O atom has moved 1.5 Å off its site. At a charge of −4, with one unpaired electron and 47% of the atoms' spin on one Ta, it has 4 O at 1.90 to 2.08 Å, where Si had 4 O at 1.62 Å, and lies 0.4 Å off the site, and one O atom has moved 1.5 Å off its site. At a charge of −5, it has 4 O at 1.93 to 2.12 Å, where Si had 4 O at 1.62 Å, and lies 0.5 Å off the site, and one O atom has moved 1.6 Å off its site.", "At a charge of −1 it can rearrange, but the best such structure that was found misses being stable by 0.14 eV where it comes nearest: it has 4 O at 1.86 to 1.91 Å, where Si had 4 O at 1.62 Å, and one O atom has moved 0.8 Å off its site.", "The defect's own relaxation in DD-RSH-CAM gained 0.01 eV at +1, 0.01 eV at 0, 0.04 eV at −1, 0.10 eV at −2, 0.08 eV at −3, 0.13 eV at −4 and 0.15 eV at −5.", "At a charge of 0 the defect can capture a hole from the valence-band top, which frees 6.13 eV. The atoms then move, by 2.2 amu^½ Å in mass-weighted distance, and give 1.37 eV to phonons, so the emission peaks at 4.77 eV. Of that relaxation, 0.37 eV is the correction for the cell's size, mostly for the ions' polarisation beyond it. The motion and its forces are only those within the cell. By the forces that set off that motion, the phonons' mean energy is 77 meV, and so the Huang–Rhys factor is 18. That makes the band 0.76 eV wide at half its height in the cold, and 0.80 eV at 300 K. The two states' parabolas cross 4.1 eV up, which is the classical barrier to capture without light. Any error in DD-RSH-CAM's gap passes into these energies. Stiff modes rule the phonons' mean energy, so the Huang–Rhys factor is a lower bound. This isn't the light of a transition within Ta's own d or f shells, which wasn't calculated. This hybrid's light, as it's calculated here, wasn't checked against measurement.", "Where Ta has a partly filled d or f shell, its levels are less sure, since its starting structures and spins come from semilocal functionals, and a hybrid too can misplace such a shell. That near the conduction-band bottom, and at so high a charge, (−4/−5) may not lie in the gap at all, given the error of the correction for the cell's size. At a charge of −5 the correction for the cell's size is 2.6 eV. It takes the charge as a point, and hasn't been tested here at so high a charge, so what rests on that state is less sure than usual.", "The charge −4 is stable by only 0.11 eV, which is within this method's error, so it may not be stable at all. In the study in r²SCAN, the last electron at a charge of −3, −4 and −5 is bound hardly more deeply, if at all, than one that traps itself in the perfect crystal, which gains 0.57 eV with its self-interaction avoided. So it may belong or pass to the host, and those charges may not be stable."]}, "run_times": ["HSE06 single point, with a search for lower states, in our DFT code, 2 runs (96 atoms): 261 to 385 s each on 8 vCPUs (AMD EPYC, Intel Xeon).", "HSE06 relaxation, with a search for lower states, in our DFT code, 9 runs (96 atoms): 219 to 13,257 s each on 8 vCPUs (AMD EPYC, Intel Xeon).", "HSE06 band edges of the host in our DFT code (12 atoms): 14 s on 16 vCPUs (AMD EPYC).", "HSE06 relaxation of the host's own cell in our DFT code (12 atoms): 37 s on 8 vCPUs (Intel Xeon).", "HSE06 band edges of the host in our DFT code (12 atoms): 145 s on 8 vCPUs (Intel Xeon).", "DD-RSH-CAM single point, with a search for lower states, in our DFT code, 2 runs (96 atoms): 272 to 680 s each on 8 vCPUs (AMD EPYC).", "DD-RSH-CAM relaxation, with a search for lower states, in our DFT code, 9 runs (96 atoms): 500 to 9,376 s each on 8 vCPUs (AMD EPYC, Intel Xeon).", "DD-RSH-CAM band edges of the host in our DFT code (12 atoms): 18 s on 16 vCPUs (AMD EPYC).", "DD-RSH-CAM relaxation of the host's own cell in our DFT code (12 atoms): 68 s on 8 vCPUs (AMD EPYC).", "DD-RSH-CAM band edges of the host in our DFT code (12 atoms): 216 s on 8 vCPUs (Intel Xeon).", "HSE06 single point of a reference in our DFT code, 2 runs (1 to 2 atoms): 11 to 27 s each on 8 vCPUs (AMD EPYC).", "r²SCAN single point, with a search for lower states, in our DFT code, 5 runs (96 atoms): 43 to 354 s each on 8 vCPUs (AMD EPYC, Intel Xeon).", "r²SCAN single point of a reference in our DFT code, 2 runs (1 to 2 atoms): 3 to 4 s each on 8 vCPUs (AMD EPYC).", "G₀W₀ of the host in our DFT code (12 atoms): 8 s on 16 vCPUs (AMD EPYC).", "G₀W₀ of a doped supercell in our DFT code, 3 runs (96 atoms): 81 to 192 s each on 16 vCPUs (AMD EPYC, Intel Xeon)."]}